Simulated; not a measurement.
{"formula": "Cu3SbSe4", "space_group": "I-42m", "property": "Raman spectrum", "method": {"name": "harmonic modes at Γ, from force constants by perturbation theory in r²SCAN", "program": "The DFT code, with our own scripts for the modes and their symmetries", "known_error": "In our tests on 8 metals, half of 23 measured Raman lines were met within 2.1%, but three were 13 to 15% off."}, "notes": ["Only a few kinds of bond are examined in naming a mode's motion, so it may also stretch others.", "The lines' areas aren't calculated.", "The k-points can move a metal's low modes far: in our tests a denser mesh raised one by half in one metal, and made a large imaginary one real in another.", "The values leave out spin–orbit coupling.", "The remaining notes are on the crystal's structure and ground state.", "r²SCAN puts Cu's and Ag's filled d levels too high, so such a compound's gap is typically 0.6 to 1.1 eV too narrow, and can close."], "caution": "Some of these results are doubtful; see the notes after them.", "structure": {"cell": {"a": 5.665, "c": 11.284}, "sites": [["Cu", "2a", 0, 0, 0], ["Cu", "4d", 0, 0.5, 0.25], ["Sb", "2b", 0, 0, 0.5], ["Se", "8i", 0.2343, 0.2343, 0.1336]], "relaxed_in": "r²SCAN", "starting_structure": "a measured one from the Crystallography Open Database"}, "values": {"lines_allowed_by_symmetry": 14, "strongest_line_cm-1": null, "strongest_line_percent_of_area": null, "strongest_line_efficiency_1e-9_per_cm_per_sr": null, "total_efficiency_1e-9_per_cm_per_sr": null, "lines": [{"frequency_cm-1": 60, "symmetry": "E", "kinetic_energy_and_motion": "Cu 50%, Se 38%"}, {"frequency_cm-1": 72, "symmetry": "B1", "kinetic_energy_and_motion": "Cu 72%, Se 28%"}, {"frequency_cm-1": 77, "symmetry": "E", "kinetic_energy_and_motion": "Cu 41%, Se 39%, Sb 20%"}, {"frequency_cm-1": 82, "symmetry": "B2", "kinetic_energy_and_motion": "Se 36%, Sb 32%, Cu 32%"}, {"frequency_cm-1": 142, "symmetry": "E", "kinetic_energy_and_motion": "Cu 92%; stretches Cu–Se"}, {"frequency_cm-1": 146, "symmetry": "B2", "kinetic_energy_and_motion": "Cu 89%; stretches Cu–Se"}, {"frequency_cm-1": 151, "symmetry": "A1", "kinetic_energy_and_motion": "Se 100%"}, {"frequency_cm-1": 180, "symmetry": "B2", "kinetic_energy_and_motion": "Se 53%, Cu 47%; stretches Cu–Se"}, {"frequency_cm-1": 181, "symmetry": "E", "kinetic_energy_and_motion": "Se 52%, Cu 48%; stretches Cu–Se"}, {"frequency_cm-1": 182, "symmetry": "A1", "kinetic_energy_and_motion": "Se 100%"}, {"frequency_cm-1": 191, "symmetry": "E", "kinetic_energy_and_motion": "Se 60%, Cu 30%; stretches Cu–Se"}, {"frequency_cm-1": 197, "symmetry": "E", "kinetic_energy_and_motion": "Se 54%, Sb 37%"}, {"frequency_cm-1": 201, "symmetry": "B1", "kinetic_energy_and_motion": "Se 72%, Cu 28%; stretches Cu–Se"}, {"frequency_cm-1": 206, "symmetry": "B2", "kinetic_energy_and_motion": "Se 52%, Sb 46%"}], "optical_modes_by_where_symmetry_allows_them": {"Raman": "2A1 + 2B1", "Raman and infrared": "4B2 + 6E", "neither Raman nor infrared": "A2"}}, "ground_state": {"method": "r²SCAN", "program": "dft", "energy_above_hull_meV_per_atom": 0, "magnetic_order": "none"}, "notes_on_the_results": {"notes": ["In r²SCAN the crystal has no gap, so any laser would be in resonance.", "A separate calculation of its harmonic spectrum, by frozen waves, found no imaginary mode at its own wavevectors.", "The remaining notes are on the crystal's structure and ground state.", "Learned potentials relaxed some other structures of this formula and put them higher, and DFT didn't calculate them, so one may still be lower."]}, "run_times": {"this_property": ["r²SCAN DFPT Γ-point phonons with their ground state (8 atoms, 600 k-points): 23 min on 16 vCPUs (AMD EPYC)."]}}